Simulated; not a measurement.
{"formula": "YInS3", "space_group": "R-3", "property": "orbital make-up of the electronic states", "method": {"name": "r²SCAN, with Löwdin's projections of the states", "program": "our DFT code", "known_error": "In our tests on 61 crystals, our DFT code and VASP agreed within 0.05 eV on a centre and 1 point on a share nine times in ten, but another choice of orbitals often changes a share by 10 to 60% of itself, and typically moves a centre by 0.1 eV, or by 0.3 for an early metal's d and 0.7 for a metal's p."}, "notes": ["Our DFT code projects the states on free atoms' orbitals, made orthogonal by Löwdin's method, and our own script averages over energy, so counts and shares are approximate.", "A shell's centre is the mean energy of the middle 80% of its filled states, over all its element's atoms, and its marks are the means around their 10% and 90% points. Its count includes its share of the bonds, so a formally empty shell has one too.", "Energies are from the valence-band top, and states are counted down to −17 eV. A shell may have gaps between its marks, so its centre is a mean and needn't be a level. Weight in a distant band can pull a mark far out, and the centre too.", "The shares of the highest filled and the lowest empty state are means over any states that are degenerate with them. Those within 0.3 eV can differ, since a flatter band nearby can outweigh that state.", "The rest of the states lies in shells that aren't named, such as most elements' outer s, or in no orbital, as between the atoms. Most metals' empty p shells aren't projected on, so their neighbours' counts and shares take in part of that weight.", "The d shell of Y is wide enough to take in part of the neighbours' states, so its weight in the filled states can be too high.", "These states are calculated without spin–orbit coupling, which would split In 5p.", "The remaining notes are on the crystal's structure and ground state.", "The gap in r²SCAN is typically 20 to 30% too narrow, by our tests."], "values": {"filled_shells": {"Y 4d": {"electrons_per_atom": 1.7, "centre_eV": null, "lower_mark_eV": null, "upper_mark_eV": -0.7}, "In 5s": {"electrons_per_atom": 0.9, "centre_eV": -5.73, "lower_mark_eV": -12.2, "upper_mark_eV": -3.5}, "In 5p": {"electrons_per_atom": 1.5, "centre_eV": null, "lower_mark_eV": null, "upper_mark_eV": -1.5}, "S 3p": {"electrons_per_atom": 4.7, "centre_eV": -1.62, "lower_mark_eV": -3.9, "upper_mark_eV": -0.3}}, "shares_within_0.3_eV_of_the_valence_band_top_percent": {"S 3p": 94, "Y 4d": 3, "In 5p": 1, "the rest": 2}, "shares_within_0.3_eV_of_the_conduction_band_bottom_percent": {"Y 4d": 42, "In 5s": 30, "S 3p": 19, "In 5p": 2, "the rest": 7}, "shares_of_the_highest_filled_state_percent": {"S 3p": 96, "Y 4d": 1, "the rest": 2}, "shares_of_the_lowest_empty_state_percent": {"Y 4d": 44, "In 5s": 31, "S 3p": 17, "In 5p": 2, "the rest": 7}}, "structure": {"cell": {"a": 6.754, "c": 18.074}, "sites": [["Y", "6c", 0, 0, 0.1485], ["In", "6c", 0, 0, 0.35], ["S", "18f", 0.0102, 0.3089, 0.2522]], "relaxed_in": "r²SCAN", "starting_structure": "a calculated one from the Alexandria database"}, "ground_state": {"method": "r²SCAN", "program": "our DFT code", "energy_above_hull_meV_per_atom": 47, "magnetic_order": "none"}, "notes_on_the_results": {"notes": ["Part of Y 4d lies far down, among the s bands, which pull its lower mark down to −11.3 eV, and can pull its centre too, which comes out at −3.01 eV, so neither is given as a value.", "Part of In 5p lies far down, among the s bands, which pull its lower mark down to −11.8 eV, and can pull its centre too, which comes out at −5.62 eV, so neither is given as a value."]}, "run_times": {"this_property": ["Our DFT code, r²SCAN single point with density of states (10 atoms, 5×5×5 k-mesh, 10×10×10 k-mesh for the density of states): 12 s on 16 vCPUs (AMD EPYC)."]}}